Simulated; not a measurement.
{"formula": "Y4PI5", "space_group": "C2/m", "property": "orbital make-up of the electronic states", "method": {"name": "r²SCAN+rVV10, with Löwdin's projections of the states", "program": "our DFT code", "known_error": "In our tests on 61 crystals, our DFT code and VASP agreed within 0.05 eV on a centre and 1 point on a share nine times in ten, but another choice of orbitals often changes a share by 10 to 60% of itself, and typically moves a centre by 0.1 eV, or by 0.3 for an early metal's d and 0.7 for a metal's p."}, "notes": ["Our DFT code projects the states on free atoms' orbitals, made orthogonal by Löwdin's method, and our own script averages over energy, so counts and shares are approximate.", "A shell's centre is the mean energy of the middle 80% of its filled states, over all its element's atoms, and its marks are the means around their 10% and 90% points. Its count includes its share of the bonds, so a formally empty shell has one too.", "Energies are from the Fermi level, and states are counted down to −17 eV. A shell may have gaps between its marks, so its centre is a mean and needn't be a level. Weight in a distant band can pull a mark far out, and the centre too.", "Densities of states are of both spins, and are converged to about 5%, except beside narrow peaks and in dips. Those at the Fermi level are averaged over about 0.1 eV, so beside a steep edge they take in its tail.", "The rest of the states lies in shells that aren't named, such as most elements' outer s, or in no orbital, as between the atoms. Most metals' empty p shells aren't projected on, so their neighbours' counts and shares take in part of that weight.", "The d shell of Y is wide enough to take in part of the neighbours' states, so its weight in the filled states and at the Fermi level can be too high.", "These states are calculated without spin–orbit coupling, which would split I 5p."], "values": {"filled_shells": {"Y 4d": {"electrons_per_atom": 2.2, "centre_eV": null, "lower_mark_eV": null, "upper_mark_eV": -0.3}, "P 3p": {"electrons_per_atom": 3.8, "centre_eV": -3.76, "lower_mark_eV": -4.8, "upper_mark_eV": -3.5}, "I 5p": {"electrons_per_atom": 5.3, "centre_eV": -4.97, "lower_mark_eV": -6.2, "upper_mark_eV": -3.8}}, "states_at_the_fermi_level_per_eV_per_atom": 0.28, "mean_states_per_eV_per_atom_in_ranges_from_the_fermi_level": {"−1.5 to 0 eV": 0.27, "−0.3 to 0 eV": 0.32, "0 to 0.3 eV": 0.22, "0 to 1.5 eV": 0.54}, "shares_at_the_fermi_level_percent": {"Y 4d": 85, "I 5p": 7, "P 3p": 1, "the rest": 7}, "states_at_the_fermi_level_per_eV_per_atom_of_its_element": {"Y 4d": 0.6, "P 3p": 0.025, "I 5p": 0.041}}, "structure": {"cell": {"a": 18.702, "b": 4.113, "c": 8.59, "beta": 103.13}, "sites": [["Y", "4i", 0.1443, 0, 0.0731], ["Y", "4i", 0.5, 0, 0.2064], ["P", "2a", 0, 0, 0], ["I", "2c", 0, 0, 0.5], ["I", "4i", 0.3283, 0, 0.1781], ["I", "4i", 0.3319, 0, 0.6554]], "relaxed_in": "r²SCAN+rVV10", "starting_structure": "a calculated one from the Alexandria database"}, "ground_state": {"method": "r²SCAN+rVV10", "program": "our DFT code", "energy_above_hull_meV_per_atom": 6, "magnetic_order": "none"}, "notes_on_the_results": {"notes": ["Part of Y 4d lies far down, among the s bands, which pull its lower mark down to −9.5 eV, and can pull its centre too, which comes out at −3.21 eV, so neither is given as a value.", "Within 1.5 eV of the Fermi level the density of states, per eV and atom and averaged over about 0.1 eV, is highest (1.25) at the upper end of that range. Unaveraged, it is under 0.002, as in a gap or a very light band, from about −3.09 to −1.29 eV."]}, "run_times": {"this_property": ["Our DFT code, r²SCAN+rVV10 single point with density of states (10 atoms, 405 k-points, 2,048-point k-mesh for the density of states): 2.3 min on 16 vCPUs (Intel Xeon)."]}}